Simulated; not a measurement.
{"formula": "NaAg2CrCl6", "space_group": "P2_1/c", "property": "electric field gradients and quadrupole couplings", "method": {"name": "r²SCAN+U (U = 1 eV on Cr)", "program": "dft", "known_error": "In our tests on 74 crystals, none a known magnet or with a U, 83 quadrupole couplings lay typically 10% from the measured ones, but small ones can be far off, and in four salts with nearly degenerate d orbitals Fe's Mössbauer splittings were mostly 1.6 to 3 times too large."}, "notes": ["The gradients are for atoms at rest. Vzz is the tensor's principal value of largest size. A coupling is the size of eQVzz/h, for the isotope's tabulated quadrupole moment Q (Stone, IAEA, INDC(NDS)-0833, 2021). A site's number counts its element's sites in the structure's order.", "The gradients are those of the magnetic state, whose order, uneven filling of the orbitals or slight distortion can give a site a gradient or an asymmetry that the structure's symmetry forbids. Where it makes a site's atoms differ, the largest is given. An NQR line leaves out the hyperfine field of that order, which would split it.", "The remaining notes are on the crystal's structure and ground state.", "In our tests on five chlorides and bromides, the gap in r²SCAN with a U was up to 1.5 eV too narrow.", "r²SCAN+U can choose the wrong magnetic order, or give one to a crystal that really has none."], "caution": "Some of these results are doubtful; see the notes after them.", "values": {"sites": {"Na": {"Vzz_1e21_V_per_m2": 0.43, "asymmetry": 0.94, "isotope": "23Na", "quadrupole_coupling_size_MHz": 1.07, "highest_NQR_line_MHz": 0.609}, "Ag": {"Vzz_1e21_V_per_m2": -5.37, "asymmetry": 0.36}, "Cr": {"Vzz_1e21_V_per_m2": 0.99, "asymmetry": 0.62, "isotope": "53Cr", "quadrupole_coupling_size_MHz": 3.59, "highest_NQR_line_MHz": 1.91}, "Cl1": {"Vzz_1e21_V_per_m2": 9.2, "asymmetry": 0.95, "Vzz_axis": "towards a neighbouring Cr", "isotope": "35Cl", "quadrupole_coupling_size_MHz": 18.2, "highest_NQR_line_MHz": 10.4}, "Cl2": {"Vzz_1e21_V_per_m2": 10.3, "asymmetry": 0.52, "Vzz_axis": "towards a neighbouring Cr", "isotope": "35Cl", "quadrupole_coupling_size_MHz": 20.4, "highest_NQR_line_MHz": 10.6}, "Cl3": {"Vzz_1e21_V_per_m2": 12.3, "asymmetry": 0.33, "Vzz_axis": "towards a neighbouring Cr", "isotope": "35Cl", "quadrupole_coupling_size_MHz": 24.4, "highest_NQR_line_MHz": 12.4}}}, "structure": {"cell": {"a": 6.609, "b": 6.784, "c": 11.729, "beta": 123.81}, "sites": [["Na", "2a", 0, 0, 0], ["Ag", "4e", 0.262, 0.0681, 0.743], ["Cr", "2d", 0.5, 0, 0.5], ["Cl", "4e", 0.1513, 0.0694, 0.2761], ["Cl", "4e", 0.2573, 0.6656, 0.0581], ["Cl", "4e", 0.4274, 0.2023, 0.0772]], "relaxed_in": "r²SCAN+U (U = 1 eV on Cr)", "starting_structure": "a calculated one from the Alexandria database"}, "ground_state": {"method": "r²SCAN+U", "program": "dft", "energy_above_hull_meV_per_atom": 22, "magnetic_order": "ferromagnetic", "kind_of_order_is_decided_in_this_method": false}, "notes_on_the_results": {"notes": ["By Löwdin's projections, Cl1's p orbital along the axis of Vzz holds 1.74 electrons, and the two across it 1.90 each on average; Cl2's p orbital along the axis of Vzz holds 1.74 electrons, and the two across it 1.91 each on average; Cl3's p orbital along the axis of Vzz holds 1.72 electrons, and the two across it 1.92 each on average. These counts move charge from anions to cations, so they compare only between sites with like neighbours, and to about 0.03 electron. In our tests an imbalance of under 0.2 electron followed the gradient poorly.", "Where the asymmetry is near 1, Vzz's sign and axis say little.", "The remaining notes are on the crystal's structure and ground state.", "The magnetic order is undecided, since the lowest states are too close to rank with confidence."]}, "run_times": {"this_property": ["r²SCAN+U single point with electric field gradients (20 atoms, 96 k-points, spin-polarised): 92 s on 16 vCPUs (Intel Xeon).", "r²SCAN+U single point (20 atoms, 96 k-points, spin-polarised): 27 s on 16 vCPUs (AMD EPYC).", "Together these used 32 vCPU-minutes."]}}